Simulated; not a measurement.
{"formula": "Hf3Ni4As4", "space_group": "I-42m", "property": "Bader charges", "method": {"name": "r²SCAN, with Bader's analysis of the density", "program": "our DFT code", "known_error": "In our tests on over 100 crystals, our DFT code's and VASP's mean charges of an element differed by 0.01 e in the median, and by about 0.3 e at most, in perchlorates, where our DFT code's match a calculation with all the electrons."}, "notes": ["A Bader charge is not an oxidation state: in a salt it's usually smaller, and in an alloy it also counts how the atoms share the space.", "Our own script averages the atoms' charges, and gives any maximum of the density on a bond between two like atoms of a non-metal or metalloid to those atoms.", "The values leave out spin–orbit coupling."], "caution": "The crystal's structure or ground state is in some doubt; see the notes after the results.", "structure": {"cell": {"a": 5.755, "c": 11.381}, "sites": [["Hf", "2a", 0, 0, 0], ["Hf", "4d", 0, 0.5, 0.25], ["Ni", "8i", 0.2494, 0.2494, 0.375], ["As", "4c", 0, 0.5, 0], ["As", "4e", 0, 0, 0.2559]], "relaxed_in": "r²SCAN", "starting_structure": "a calculated one from the Open Quantum Materials Database"}, "values": {"mean_charges_e": {"Hf": 1.7, "Ni": -0.46, "As": -0.82}, "mean_basin_volumes_Å3": {"Hf": 13.5, "Ni": 14.4, "As": 22.6}}, "ground_state": {"method": "r²SCAN", "program": "our DFT code", "energy_above_hull_meV_per_atom": 31, "magnetic_order": "none"}, "notes_on_the_results": {"notes": ["The remaining notes are on the crystal's structure and ground state.", "Another structure of this formula, one from OQMD in space group Pm, lies 25 meV per atom below the crystal.", "At its size, the gap in r²SCAN is typically 20 to 40% too narrow, by our tests, and can be under half the real one."]}, "run_times": {"this_property": ["Our DFT code, r²SCAN single point with Bader charges (11 atoms, 200 k-points): 36 s on 4 vCPUs (AMD EPYC)."]}}